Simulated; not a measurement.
{"formula": "MgCd4Te5", "space_group": "I-4m2", "property": "point defect", "of": {"defect": "Te on Cd's site", "site": ["Cd", "4e", 0, 0, 0.4009]}, "method": {"name": "r²SCAN+rVV10 supercell at one k-point, searched from several starting structures in PBEsol, corrected for its size, and set against HSE06's band edges", "program": "VASP 6.6.1, with our DFT code for the band edges and the permittivity, and pydefect 0.10.1 for the correction", "known_error": "This sort of defect wasn't checked systematically, but donors' levels deeper than 0.1 eV were 0.4 eV from measured ones on average, and anion vacancies' 0.6 eV; formation energies were 0.5 eV off for Schottky and Frenkel pairs, nearly all in halides, and a like calculation of neutral oxygen vacancies was 0.8 eV off."}, "notes": ["Charges from +4 to −2 were calculated, in a supercell of 50 atoms whose images lie 10.3 Å apart. There, at one mean-value k-point, away from Γ, VASP relaxed 29 defect structures with PBEsol, and then, with r²SCAN+rVV10, the best at each charge that the defect held. A relaxation stops, often at its first step in the second functional, once it is predicted to gain under 4 meV more in the first or 8 meV in the second, and that gain is counted. One that runs out of steps may have up to 50 meV left. The size correction (after Kumagai and Oba) uses a static permittivity of 9.6 to 9.7 by axis. Of two sites it is on the one that is lowest at a charge of +4, by 0.06 eV in PBEsol. Its other charges were started only there, and on another site its levels may differ.", "The remaining notes are on the crystal's structure and ground state.", "The gap in r²SCAN+rVV10 is typically 20 to 30% too narrow, by our tests.", "With spin–orbit coupling a gap in r²SCAN+rVV10 is usually too narrow, so it needn't be nearer the real one than the gap without."], "caution": "Some of these results are doubtful; see the notes after them.", "structure": {"cell": {"a": 4.602, "c": 32.477}, "sites": [["Mg", "2a", 0, 0, 0], ["Cd", "4e", 0, 0, 0.1997], ["Cd", "4e", 0, 0, 0.4009], ["Te", "2c", 0, 0.5, 0.25], ["Te", "4f", 0, 0.5, 0.0484], ["Te", "4f", 0, 0.5, 0.6494]], "relaxed_in": "r²SCAN+rVV10", "starting_structure": "a calculated one, made by putting other elements into a structure from the Materials Project or the Crystallography Open Database and relaxing it with the learned potential PET-OMat"}, "values": {"host_band_gap_eV": 1.86, "stable_charges": [2, 1, 0, -2], "further_charges_may_be_stable": true, "transition_levels": [{"charges": "+2/+1", "above_valence_band_eV": 0.2, "below_conduction_band_eV": 1.66}, {"charges": "+1/0", "above_valence_band_eV": 0.49, "below_conduction_band_eV": 1.37}, {"charges": "0/-2", "above_valence_band_eV": 1.37, "below_conduction_band_eV": 0.49}], "formation_energy_with_fermi_level_at_valence_band_top_eV": {"+2": 0.94, "+1": 1.13, "0": 1.62, "-1": 3.06, "-2": 4.35}, "formation_energy_with_fermi_level_in_mid_gap_eV": 1.62, "growth_for_these_energies": {"favours_the_defect": "most", "chemical_potentials_from_elements_at_0_K_eV": {"Te": -0.09, "Cd": -0.94}, "in_equilibrium_with": ["solid CdTe from the Materials Project", "solid MgTe from the Materials Project", "solid MgTe₂ from the Materials Project"]}, "opposite_growth": {"chemical_potentials_from_elements_at_0_K_eV": {"Te": -1.03, "Cd": 0.0}, "in_equilibrium_with": ["elemental Cd", "solid CdTe from the Materials Project"], "adds_to_formation_energy_eV": 1.89}, "unpaired_electrons": {"+2": 0, "+1": 1, "0": 0, "-2": 0}, "capture_of_a_carrier": {"charge_before": -2, "captures": "hole", "zero_phonon_line_eV": 1.29, "relaxation_energy_eV": 0.33, "mean_phonon_energy_meV": 15, "huang_rhys_factor": null, "classical_barrier_to_nonradiative_capture_eV": 0.7, "emission_peak_if_radiative_eV": 0.96, "emission_width_at_300_K_eV": 0.31}}, "ground_state": {"method": "r²SCAN+rVV10", "program": "our DFT code", "energy_above_hull_meV_per_atom": 1, "magnetic_order": "none"}, "notes_on_the_results": {"notes": ["Aligned by the mean electrostatic potential, HSE06's valence-band top lies 0.23 eV below r²SCAN+rVV10's, and its conduction-band bottom 0.16 eV above r²SCAN+rVV10's, whose gap is 1.47 eV with the supercell's settings. These values leave out spin–orbit coupling, which narrows the ground state's gap by 0.25 eV. Unless it is said below, a deep level stays put while those edges move, so its depth changes by that edge's shift.", "The level (0/−2) takes more than one electron at once, but there the charge −1 lies 0.08 eV higher, so near that a negative U isn't shown.", "At a charge of +2, it has 4 Te at 2.93 to 2.98 Å, where Cd had 4 Te at 2.83 Å. At a charge of +1, with one unpaired electron and 84% of the atoms' spin on two Te, it has 4 Te at 2.93 to 3.39 Å, where Cd had 4 Te at 2.83 Å, and lies 0.6 Å off the site. At a charge of 0, it has 3 Te at 2.95 Å, where Cd had 4 Te at 2.83 Å (of which 1 Te is now 3.73 Å away), and lies 1.1 Å off the site. At a charge of −2, it has 2 Te at 2.84 to 3.16 Å and 2 Mg at 2.89 Å, where Cd had 4 Te at 2.83 Å (of which 2 Te are now 3.86 Å away), and lies 1.8 Å off the site, and one Te atom has moved 1.3 Å away from the defect's site.", "These energies put the crystal 1 meV per atom above its competing phases of other formulas, which is within the functional's error, so it is taken as level with them, which narrows the chemical potentials' range or fixes them.", "At a charge of −2 the defect can capture a hole from the valence-band top, which frees 1.29 eV. The atoms then move, by 13.8 amu^½ Å in mass-weighted distance, and give 0.33 eV to phonons, so the emission peaks at 0.96 eV. Of that relaxation, 0.05 eV is the correction for the cell's size, mostly for the ions' polarisation beyond it. The motion and its forces are only those within the cell. By the forces that set off that motion, the phonons' mean energy is 15 meV, and so the Huang–Rhys factor is 22. That makes the band 0.16 eV wide at half its height in the cold, and 0.31 eV at 300 K. The two states' parabolas cross 0.70 eV up, which is the classical barrier to capture without light. Any error in HSE06's gap passes into these energies. This capture is at the level (−1/−2), 1.29 eV above the valence-band top and 0.57 eV below the conduction-band bottom. That isn't among the levels above, since the state at a charge of −1 misses being stable by 0.08 eV where it comes nearest. In that state, with one unpaired electron and 56% of the atoms' spin on one Te, it has 3 Te at 2.93 to 3.37 Å and 1 Mg at 3.33 Å, where Cd had 4 Te at 2.83 Å (of which 1 Te is now 3.79 Å away), and lies 1.4 Å off the site, and one Te atom has moved 0.8 Å away from the defect's site. Stiff modes rule the phonons' mean energy, and far softer ones the atoms' motion, so that Huang–Rhys factor can't be trusted. In our tests in GaN, this method's emission peaks were 0.15 to 0.9 eV too low.", "That near the valence-band top, and at so high a charge, (+2/+1) may not lie in the gap at all, given the error of the correction for the cell's size.", "The level (+2/+1) lies inside r²SCAN's own valence band, and would leave the gap if it moved with that edge to HSE06's. Only the nearest neighbours are listed, so longer bonds may be left out."]}, "run_times": {"this_property": ["Our DFT code, r²SCAN single point, 2 runs (10 atoms): 7 s (25 k-points) and 15 s (128 k-points) on 4 vCPUs (Intel Xeon Platinum 8488C).", "Our DFT code, r²SCAN single point with band energies, 3 runs (10 atoms): from 10 s (25 k-points, bands at 3 k-points) to 24 s (25 k-points, bands at 49 k-points) on 4 vCPUs, summing to 45 s.", "Our DFT code, HSE06 single point (10 atoms, 25 k-points): 37 s on 16 vCPUs (AMD EPYC).", "Our DFT code, r²SCAN DFPT Γ-point phonons, permittivity and Born charges with their ground state (10 atoms, 49 k-points, 200-point k-mesh for the density and further k-points of its own for the field's response): 3.2 min on 4 vCPUs (AMD EPYC 9R45).", "pydefect, finite-size charge corrections, 29 runs: 2 to 4 s each on 4 vCPUs, summing to 76 s.", "Its runs, timed or not, include those on the perfect crystal, and any on an element, but not those behind its hull of competing phases."]}}